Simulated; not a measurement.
{"formula": "MnU2N3", "space_group": "Immm", "property": "optical response and colour of a metal", "method": {"name": "r²SCAN", "program": "dft", "known_error": "In our tests on 21 metals, its reflectance near 633 nm missed the measured one by 4 percentage points in the median, but by 19 to 28 in copper, TiN and AuAl₂, and in an earlier test by 38 in VN."}, "notes": ["The spectrum is that of independent particles, without local fields or spin–orbit coupling. The free electrons' damping isn't calculated, but taken as 0.1 eV. The transitions between bands are smeared by 0.1 eV, and their lifetimes, which would smooth peaks and dips, are left out.", "A reflectance is a flat surface's at normal incidence, and the colour is that of its mirror reflection in daylight. They and ε are means over polarisations. The film is free-standing and has that mean ε, and the sunlight is AM1.5G. The sphere is far smaller than the wavelength, and a value for a range is a mean over photon energy.", "These are the figures of the magnetic order that is given, and can change much with that order. The plasma energy and colour can be far off if the moments are false. Correlation, which makes the electrons of a narrow f band heavier, is left out, so the real plasma energies are probably lower. r²SCAN misplaces the f levels of uranium, so the transitions from or to them are unreliable.", "The lowest plasmon is taken as the first energy at which ε₁ rises through zero with an ε₂ under 2, or under 5 if that zero is sharp. The strongest peak of energy loss can lie far higher. Over 8 eV ε₁ often grazes zero, so the plasmon can be many eV wide, and another zero could have counted. Its energy hasn't been tested against measurement.", "The remaining notes are on the crystal's structure and ground state.", "A partly filled 5f shell has several states in r²SCAN, and a calculation can end in one that is up to 0.1 eV per atom above the lowest, with another gap and another ranking of the magnetic orders. In our tests, r²SCAN's volumes for metals with moments on uranium ran from 4% too small to 7% too large. In our tests against measurement, r²SCAN bound U₂N₃ too strongly, by 0.12 to 0.15 eV per atom, though it had UN's formation energy right.", "DFT can miss strong correlation in the 5f bands of uranium, so the real states at the Fermi level may be quite different.", "r²SCAN can give a metal moments that are too large, or that the real one lacks, and can choose the wrong order."], "caution": "The crystal's structure or ground state is in some doubt; see the notes after the results.", "values": {"unscreened_plasma_energy_of_free_electrons_eV": 2.6, "least_unscreened_plasma_energy_over_polarisations_eV": 1.66, "polarisation_of_plasmon_and_onset": "along a", "lowest_plasmon_eV": 14.56, "interband_onset_eV": null, "reflectance_percent": {"450 nm": 35, "550 nm": 38, "633 nm": 37, "650 nm": 37}, "permittivity_at_633_nm": {"ε1": 3.9, "ε2": 10}, "interband_ε2": {"0.5 eV": 25, "0.75 eV": 25, "1 eV": 22, "1.25 eV": 17, "1.5 eV": 15, "2 eV": 9.7, "3 eV": 7.6, "5 eV": 8.7}, "colour_CIELAB": {"L*": 67, "a*": -1, "b*": 4, "C*": 4}, "sunlight_absorbed_by_an_opaque_piece_percent": 57, "daylight_through_a_10_nm_film_percent": 43, "width_of_hyperbolic_range_eV": 0.0, "absorption_of_a_small_sphere_in_water_um2_per_um3": {"400 to 700 nm": 15, "700 to 1350 nm": 7.9}, "mean_interband_ε2_from_800_to_2500_nm": 21}, "structure": {"cell": {"a": 3.359, "b": 3.803, "c": 12.154}, "sites": [["Mn", "2a", 0, 0, 0], ["U", "4i", 0, 0, 0.3545], ["N", "2d", 0.5, 0, 0.5], ["N", "4i", 0, 0, 0.1669]], "relaxed_in": "r²SCAN", "starting_structure": "a calculated one from the Materials Project"}, "ground_state": {"method": "r²SCAN", "program": "dft", "energy_above_hull_meV_per_atom": 2, "magnetic_order": "ferrimagnetic"}, "notes_on_the_results": {"notes": ["The free electrons' plasma energy is 2.60 eV (3.3 along a, 2.5 along b and 1.7 along c). The plasmon is given for light polarised along a, where the crystal conducts best. That polarisation's ε₁ first rises through zero at 1.11 eV, but with an ε₂ of 19 that is too damped to count as a plasmon. The lowest zero that is sharp, or has little loss, is the plasmon at 14.56 eV.", "For light polarised along a, the ε₂ of the transitions between bands is already over 1 at 0.3 eV, the lowest energy that is looked at, so no onset is given. A clear window, in which it stays under 1 just above the plasmon, is looked for only where the plasmon lies under 5 eV.", "At 633 nm, by axis, ε is −0.24 + 15i along a, 4.1 + 7.7i along b and 8.0 + 7.2i along c. Depending on the polarisation, it reflects 49% along a, 31% along b and 32% along c, a contrast of 18 points.", "The absorption of a small sphere of it in water has no strong, clear peak between 0.5 and 5 eV, but rises to 39 μm² per μm³ by 5 eV. The sphere's plasmon needs ε₁ near −3.5 and a small ε₂.", "From 0.3 eV, the lowest energy that is looked at, to 1.10 eV, ε₁ is negative for one polarisation and positive for another, and that is the widest of several such stretches. But to count as hyperbolic it has to be larger in size than ε₂ in both, and no such range is 0.05 eV wide. Within that stretch it comes nearest at 0.57 eV, where ε is −20 + 33i along a, 1.4 + 21i along b and 15 + 26i along c.", "The remaining notes are on the crystal's structure and ground state.", "The ground state's moments on uranium are the spins alone, without the orbital moments that spin–orbit coupling brings. The real moments on uranium, and their order, may be quite different, and in many such metals they vanish."]}, "run_times": {"this_property": ["r²SCAN single point with independent-particle optics (6 atoms, 1,125 k-points, 55 empty bands, spin-polarised): 60 min on 4 vCPUs (AMD EPYC)."]}}